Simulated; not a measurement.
{"formula": "RbNa7Co2O6", "space_group": "C2/m", "property": "a calculation that gave no result", "of": {"calculation": "a slab", "settings": {"faces": 3, "most_electrons": 3000, "hybrid_electrons": 1650, "states": true, "thickness": 12, "hybrid": true}, "face": "(1 1 0)", "cut": "1 of 2"}, "method": {"name": "a slab, for the crystal as relaxed in r²SCAN+U (U = 2.3 eV on Co)", "program": "dft"}, "notes": ["The remaining notes are on the crystal's structure and ground state.", "In our tests on oxides, the gap in r²SCAN with a U missed measured ones by 0.5 eV on average, and was about as often too wide as too narrow.", "r²SCAN+U can choose the wrong magnetic order, or give one to a crystal that really has none."], "caution": "Some of these results are doubtful; see the notes after them.", "structure": {"cell": {"a": 10.708, "b": 4.357, "c": 10.724, "beta": 91.92}, "sites": [["Rb", "2a", 0, 0, 0], ["Na", "2d", 0, 0.5, 0.5], ["Na", "4i", 0.1439, 0, 0.7189], ["Na", "4i", 0.2361, 0, 0.4063], ["Na", "4i", 0.2743, 0, 0.1055], ["Co", "4i", 0.4136, 0, 0.7605], ["O", "4i", 0.3156, 0, 0.8968], ["O", "4i", 0.3236, 0, 0.6045], ["O", "4i", 0.4163, 0, 0.2734]], "relaxed_in": "r²SCAN+U (U = 2.3 eV on Co)", "starting_structure": "a measured one from the Crystallography Open Database"}, "ground_state": {"method": "r²SCAN+U", "program": "dft", "energy_above_hull_meV_per_atom": 0, "magnetic_order": "antiferromagnetic"}, "notes_on_the_results": {"notes": ["Those differ slightly, which adds to the error of any difference between the runs, and can by itself fail a check.", "The slab of (1 1 0) gave no values. A run needed more time or memory than it was given."]}, "run_times": {"this_calculation": ["The learned potential PET-OMat, first guess at the structure, which DFT may not use (32 atoms): 13 s on 4 vCPUs (Intel Xeon).", "The learned potential PET-OMat, screening and relaxations of candidate slabs, 5 runs: from 12 s (at most 96 atoms) to 8.0 min (at most 200 atoms, 5 faces) on 16 vCPUs, summing to 19 min.", "r²SCAN+U single point, with its SCF unconverged (160 atoms, 4 k-points, spin-polarised, cell with vacuum): 52 min on 32 vCPUs (Intel Xeon).", "r²SCAN+U single point (160 atoms, 4 k-points, spin-polarised, cell with vacuum): 6.7 h on 32 vCPUs (AMD EPYC).", "r²SCAN+U single point, 10 runs (spin-polarised): from 19 s (32 atoms, 6 k-points, cell with vacuum) to 4.0 min (160 atoms, 4 k-points, cell with vacuum) on 16 vCPUs (AMD EPYC), summing to 12 min.", "r²SCAN+U single point, out of memory (160 atoms, 25 k-points, spin-polarised, cell with vacuum): 83 s on 32 vCPUs (Intel Xeon).", "r²SCAN+U relaxation in a fixed cell, 7 runs (spin-polarised): from 50 s (32 atoms, 24 k-points, 5 steps) to 11 min (160 atoms, 4 k-points, cell with vacuum, 6 steps) on 16 vCPUs, summing to 24 min.", "r²SCAN+U relaxation in a fixed cell (160 atoms, 4 k-points, spin-polarised, cell with vacuum, 30 steps): 30 min on 32 vCPUs (AMD EPYC).", "r²SCAN+U single point with band energies, 3 runs (spin-polarised): from 19 s (32 atoms, 24 k-points, bands at 1 k-point) to 9.7 min (160 atoms, 4 k-points, bands at 14 k-points, cell with vacuum) on 16 vCPUs (AMD EPYC), summing to 12 min.", "HSE06 single point (32 atoms, 24 k-points, spin-polarised): 57 s on 32 vCPUs (AMD EPYC).", "HSE06 single point (96 atoms, 2 k-points, spin-polarised, cell with vacuum): 2.1 h on 32 vCPUs (Intel Xeon).", "HSE06 single point (32 atoms, 6 k-points, spin-polarised, cell with vacuum): 23 min on 16 vCPUs (AMD EPYC).", "Together these used 352 vCPU-hours."]}}